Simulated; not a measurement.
{"formula": "AgNiS2", "space_group": "R-3m", "property": "altermagnetism and spin splitting", "method": {"name": "r²SCAN", "program": "dft", "known_error": "Its classing of a given order agreed with a second analysis for all 137 antiferromagnets in our tests, so it is as sure as the calculated order and structure."}, "notes": ["The remaining notes are on the crystal's structure and ground state.", "Without a U, r²SCAN can turn an insulating sulfide or selenide with moments into a metal, as r²SCAN did GaV₄S₈ in our tests, though most such metals had no gap in HSE06 either.", "r²SCAN can give a metal moments that are too large, or that the real one lacks, and can choose the wrong order."], "caution": "The crystal's structure or ground state is in some doubt; see the notes after the results.", "values": {"is_altermagnet": false, "largest_spin_moment_within_a_sphere_μB": 0.78}, "structure": {"cell": {"a": 3.388, "c": 21.485}, "sites": [["Ag", "3a", 0, 0, 0], ["Ni", "3b", 0, 0, 0.5], ["S", "6c", 0, 0, 0.1104]], "relaxed_in": "r²SCAN", "starting_structure": "a calculated one from the Alexandria database"}, "ground_state": {"method": "r²SCAN", "program": "dft", "energy_above_hull_meV_per_atom": 43, "magnetic_order": "antiferromagnetic"}, "notes_on_the_results": {"notes": ["In the calculated order, spins are parallel out to 6.78 Å, and opposed in all of the Ni–Ni pairs at 7.42 Å and in all at 8.16 Å. The real crystal's pattern can be another.", "It isn't an altermagnet, since a translation takes one spin's atoms to the other's, which makes the two spins' bands the same at every k-point. None of the orders that were searched is one.", "The remaining notes are on the crystal's structure and ground state.", "The Ni ions lie on a symmetry axis and, by a rough count from the net moment, may have their d level partly filled, and no run started from a Jahn–Teller distortion that alternates from ion to ion. So r²SCAN could have missed a gap that needs such a distortion, or an order of the orbitals or charges."]}}